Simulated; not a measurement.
{"formula": "Ba3Sr9Al4O16F4", "space_group": "P422", "property": "shifts of the vibrations at Γ with pressure", "method": {"name": "harmonic modes at Γ, from force constants by perturbation theory in r²SCAN, in cells with 2% less and more volume, with the shape and atoms relaxed", "program": "The DFT code, with our own scripts for the modes and their slopes", "known_error": "In our tests on 14 insulators without moments, half of 62 measured slopes, all under 10 cm⁻¹ per GPa, were met within 0.4, and nine in ten within 1.1."}, "notes": ["A Grüneisen parameter is −d ln ν/d ln V, and a slope is that times the frequency over the bulk modulus, both at zero pressure and 0 K.", "In our tests, two codes' Grüneisen parameters differed by up to 0.15 for lines above 170 cm⁻¹, and mostly by up to 0.4 for those from 90 to 150, and none under 90 was compared. For a line near 90 cm⁻¹ that pressure softens fast, they were −5.9 and −4.4.", "Polar modes are taken at their transverse frequencies.", "The remaining notes are on the crystal's structure and ground state.", "The gap in r²SCAN is typically 20 to 30% too narrow, by our tests."], "values": {"highest_mode_slope_cm-1_per_GPa": 6.2, "highest_mode_gruneisen_parameter": 0.77, "least_gruneisen_parameter_of_modes_from_50_cm-1": 0.2, "modes": [{"frequency_cm-1": 69, "symmetry": "E", "allowed_in": "Raman and infrared", "gruneisen_parameter": 7.2, "slope_cm-1_per_GPa": 5.0, "kinetic_energy_and_motion": "Sr 90%"}, {"frequency_cm-1": 81, "symmetry": "E", "allowed_in": "Raman and infrared", "gruneisen_parameter": 2.7, "slope_cm-1_per_GPa": 2.2, "kinetic_energy_and_motion": "Ba 89%"}, {"frequency_cm-1": 82, "symmetry": "A2", "allowed_in": "infrared", "gruneisen_parameter": 6.5, "slope_cm-1_per_GPa": 5.4, "kinetic_energy_and_motion": "Sr 36%, O 28%, Ba 25%"}, {"frequency_cm-1": 88, "symmetry": "E", "allowed_in": "Raman and infrared", "gruneisen_parameter": 3.0, "slope_cm-1_per_GPa": 2.7, "kinetic_energy_and_motion": "Ba 87%"}, {"frequency_cm-1": 96, "symmetry": "E", "allowed_in": "Raman and infrared", "gruneisen_parameter": 1.8, "slope_cm-1_per_GPa": 1.8, "kinetic_energy_and_motion": "Sr 90%"}, {"frequency_cm-1": 97, "symmetry": "A2", "allowed_in": "infrared", "gruneisen_parameter": 2.5, "slope_cm-1_per_GPa": 2.4, "kinetic_energy_and_motion": "Ba 80%, Sr 15%"}, {"frequency_cm-1": 100, "symmetry": "E", "allowed_in": "Raman and infrared", "gruneisen_parameter": 3.2, "slope_cm-1_per_GPa": 3.2, "kinetic_energy_and_motion": "Ba 62%, Sr 31%"}, {"frequency_cm-1": 117, "symmetry": "A2", "allowed_in": "infrared", "gruneisen_parameter": 1.7, "slope_cm-1_per_GPa": 2.0, "kinetic_energy_and_motion": "Ba 73%, Sr 24%"}, {"frequency_cm-1": 118, "symmetry": "B2", "allowed_in": "Raman", "gruneisen_parameter": 1.9, "slope_cm-1_per_GPa": 2.3, "kinetic_energy_and_motion": "Sr 92%"}, {"frequency_cm-1": 121, "symmetry": "E", "allowed_in": "Raman and infrared", "gruneisen_parameter": 0.2, "slope_cm-1_per_GPa": 0.3, "kinetic_energy_and_motion": "Sr 70%"}, {"frequency_cm-1": 121, "symmetry": "B1", "allowed_in": "Raman", "gruneisen_parameter": 2.0, "slope_cm-1_per_GPa": 2.5, "kinetic_energy_and_motion": "Sr 100%"}, {"frequency_cm-1": 131, "symmetry": "A2", "allowed_in": "infrared", "gruneisen_parameter": 2.5, "slope_cm-1_per_GPa": 3.2, "kinetic_energy_and_motion": "Sr 34%, Ba 32%, F 16%"}, {"frequency_cm-1": 132, "symmetry": "B2", "allowed_in": "Raman", "gruneisen_parameter": 2.2, "slope_cm-1_per_GPa": 2.9, "kinetic_energy_and_motion": "Sr 96%"}, {"frequency_cm-1": 136, "symmetry": "E", "allowed_in": "Raman and infrared", "gruneisen_parameter": 2.6, "slope_cm-1_per_GPa": 3.6, "kinetic_energy_and_motion": "Sr 90%"}, {"frequency_cm-1": 136, "symmetry": "A2", "allowed_in": "infrared", "gruneisen_parameter": 2.2, "slope_cm-1_per_GPa": 3.0, "kinetic_energy_and_motion": "Ba 38%, O 30%, F 17%"}, {"frequency_cm-1": 140, "symmetry": "B1", "allowed_in": "Raman", "gruneisen_parameter": 1.9, "slope_cm-1_per_GPa": 2.7, "kinetic_energy_and_motion": "Sr 100%"}, {"frequency_cm-1": 145, "symmetry": "B2", "allowed_in": "Raman", "gruneisen_parameter": 4.0, "slope_cm-1_per_GPa": 5.8, "kinetic_energy_and_motion": "O 94%; turns AlO₄ groups"}, {"frequency_cm-1": 156, "symmetry": "A1", "allowed_in": "Raman", "gruneisen_parameter": 1.8, "slope_cm-1_per_GPa": 2.8, "kinetic_energy_and_motion": "Sr 67%, F 30%"}, {"frequency_cm-1": 156, "symmetry": "A2", "allowed_in": "infrared", "gruneisen_parameter": 3.5, "slope_cm-1_per_GPa": 5.5, "kinetic_energy_and_motion": "O 48%, Sr 39%"}, {"frequency_cm-1": 157, "symmetry": "E", "allowed_in": "Raman and infrared", "gruneisen_parameter": 3.0, "slope_cm-1_per_GPa": 4.8, "kinetic_energy_and_motion": "O 71%"}, {"frequency_cm-1": 160, "symmetry": "A1", "allowed_in": "Raman", "gruneisen_parameter": 2.1, "slope_cm-1_per_GPa": 3.5, "kinetic_energy_and_motion": "Sr 100%"}, {"frequency_cm-1": 165, "symmetry": "A2", "allowed_in": "infrared", "gruneisen_parameter": 2.0, "slope_cm-1_per_GPa": 3.4, "kinetic_energy_and_motion": "Sr 85%"}, {"frequency_cm-1": 171, "symmetry": "E", "allowed_in": "Raman and infrared", "gruneisen_parameter": 1.73, "slope_cm-1_per_GPa": 3.0, "kinetic_energy_and_motion": "Sr 77%"}, {"frequency_cm-1": 172, "symmetry": "E", "allowed_in": "Raman and infrared", "gruneisen_parameter": 1.23, "slope_cm-1_per_GPa": 2.1, "kinetic_energy_and_motion": "Sr 83%"}, {"frequency_cm-1": 173, "symmetry": "B2", "allowed_in": "Raman", "gruneisen_parameter": 3.33, "slope_cm-1_per_GPa": 5.8, "kinetic_energy_and_motion": "O 96%; turns AlO₄ groups"}, {"frequency_cm-1": 178, "symmetry": "E", "allowed_in": "Raman and infrared", "gruneisen_parameter": 2.4, "slope_cm-1_per_GPa": 4.3, "kinetic_energy_and_motion": "O 55%, Sr 31%"}, {"frequency_cm-1": 184, "symmetry": "A1", "allowed_in": "Raman", "gruneisen_parameter": 1.8, "slope_cm-1_per_GPa": 3.3, "kinetic_energy_and_motion": "Sr 94%"}, {"frequency_cm-1": 184, "symmetry": "E", "allowed_in": "Raman and infrared", "gruneisen_parameter": 2.95, "slope_cm-1_per_GPa": 5.5, "kinetic_energy_and_motion": "O 59%, Sr 22%; shifts AlO₄ groups"}, {"frequency_cm-1": 192, "symmetry": "A1", "allowed_in": "Raman", "gruneisen_parameter": 1.63, "slope_cm-1_per_GPa": 3.1, "kinetic_energy_and_motion": "F 72%"}, {"frequency_cm-1": 192, "symmetry": "E", "allowed_in": "Raman and infrared", "gruneisen_parameter": 2.53, "slope_cm-1_per_GPa": 4.9, "kinetic_energy_and_motion": "O 76%"}, {"frequency_cm-1": 194, "symmetry": "B2", "allowed_in": "Raman", "gruneisen_parameter": 0.77, "slope_cm-1_per_GPa": 1.5, "kinetic_energy_and_motion": "Sr 85%"}, {"frequency_cm-1": 196, "symmetry": "E", "allowed_in": "Raman and infrared", "gruneisen_parameter": 2.72, "slope_cm-1_per_GPa": 5.4, "kinetic_energy_and_motion": "O 60%; shifts AlO₄ groups"}, {"frequency_cm-1": 206, "symmetry": "E", "allowed_in": "Raman and infrared", "gruneisen_parameter": 1.99, "slope_cm-1_per_GPa": 4.1, "kinetic_energy_and_motion": "O 87%; turns AlO₄ groups"}, {"frequency_cm-1": 211, "symmetry": "A2", "allowed_in": "infrared", "gruneisen_parameter": 1.17, "slope_cm-1_per_GPa": 2.5, "kinetic_energy_and_motion": "F 69%, Sr 19%"}, {"frequency_cm-1": 214, "symmetry": "B1", "allowed_in": "Raman", "gruneisen_parameter": 1.6, "slope_cm-1_per_GPa": 3.5, "kinetic_energy_and_motion": "Sr 97%"}, {"frequency_cm-1": 217, "symmetry": "A2", "allowed_in": "infrared", "gruneisen_parameter": 2.3, "slope_cm-1_per_GPa": 5.0, "kinetic_energy_and_motion": "O 55%, Sr 31%"}, {"frequency_cm-1": 235, "symmetry": "A2", "allowed_in": "infrared", "gruneisen_parameter": 0.63, "slope_cm-1_per_GPa": 1.5, "kinetic_energy_and_motion": "Sr 45%, O 35%"}, {"frequency_cm-1": 237, "symmetry": "E", "allowed_in": "Raman and infrared", "gruneisen_parameter": 1.82, "slope_cm-1_per_GPa": 4.3, "kinetic_energy_and_motion": "O 88%; turns AlO₄ groups"}, {"frequency_cm-1": 244, "symmetry": "B1", "allowed_in": "Raman", "gruneisen_parameter": 1.52, "slope_cm-1_per_GPa": 3.7, "kinetic_energy_and_motion": "O 100%; bends AlO₄ groups"}, {"frequency_cm-1": 246, "symmetry": "B2", "allowed_in": "Raman", "gruneisen_parameter": 1.95, "slope_cm-1_per_GPa": 4.8, "kinetic_energy_and_motion": "O 74%, Al 25%; shifts AlO₄ groups"}, {"frequency_cm-1": 247, "symmetry": "A2", "allowed_in": "infrared", "gruneisen_parameter": 1.35, "slope_cm-1_per_GPa": 3.4, "kinetic_energy_and_motion": "F 56%, O 39%"}, {"frequency_cm-1": 249, "symmetry": "E", "allowed_in": "Raman and infrared", "gruneisen_parameter": 1.7, "slope_cm-1_per_GPa": 4.2, "kinetic_energy_and_motion": "O 79%; turns AlO₄ groups"}, {"frequency_cm-1": 254, "symmetry": "A1", "allowed_in": "Raman", "gruneisen_parameter": 1.02, "slope_cm-1_per_GPa": 2.6, "kinetic_energy_and_motion": "F 77%"}, {"frequency_cm-1": 257, "symmetry": "B1", "allowed_in": "Raman", "gruneisen_parameter": 1.54, "slope_cm-1_per_GPa": 4.0, "kinetic_energy_and_motion": "O 100%; bends AlO₄ groups"}, {"frequency_cm-1": 269, "symmetry": "E", "allowed_in": "Raman and infrared", "gruneisen_parameter": 2.01, "slope_cm-1_per_GPa": 5.4, "kinetic_energy_and_motion": "F 94%"}, {"frequency_cm-1": 272, "symmetry": "E", "allowed_in": "Raman and infrared", "gruneisen_parameter": 1.99, "slope_cm-1_per_GPa": 5.5, "kinetic_energy_and_motion": "F 94%"}, {"frequency_cm-1": 276, "symmetry": "B2", "allowed_in": "Raman", "gruneisen_parameter": 1.89, "slope_cm-1_per_GPa": 5.3, "kinetic_energy_and_motion": "O 66%, Al 22%; shifts AlO₄ groups"}, {"frequency_cm-1": 289, "symmetry": "E", "allowed_in": "Raman and infrared", "gruneisen_parameter": 1.72, "slope_cm-1_per_GPa": 5.0, "kinetic_energy_and_motion": "F 82%"}, {"frequency_cm-1": 294, "symmetry": "A2", "allowed_in": "infrared", "gruneisen_parameter": 1.2, "slope_cm-1_per_GPa": 3.6, "kinetic_energy_and_motion": "O 56%, Al 41%; shifts AlO₄ groups"}, {"frequency_cm-1": 312, "symmetry": "E", "allowed_in": "Raman and infrared", "gruneisen_parameter": 1.52, "slope_cm-1_per_GPa": 4.8, "kinetic_energy_and_motion": "F 70%, O 23%"}, {"frequency_cm-1": 317, "symmetry": "B1", "allowed_in": "Raman", "gruneisen_parameter": 0.8, "slope_cm-1_per_GPa": 2.5, "kinetic_energy_and_motion": "O 100%; bends AlO₄ groups"}, {"frequency_cm-1": 349, "symmetry": "A1", "allowed_in": "Raman", "gruneisen_parameter": 0.96, "slope_cm-1_per_GPa": 3.4, "kinetic_energy_and_motion": "O 92%; bends AlO₄ groups"}, {"frequency_cm-1": 359, "symmetry": "A1", "allowed_in": "Raman", "gruneisen_parameter": 1.11, "slope_cm-1_per_GPa": 4.0, "kinetic_energy_and_motion": "O 87%; bends AlO₄ groups"}, {"frequency_cm-1": 362, "symmetry": "B1", "allowed_in": "Raman", "gruneisen_parameter": 0.59, "slope_cm-1_per_GPa": 2.2, "kinetic_energy_and_motion": "O 98%; bends AlO₄ groups"}, {"frequency_cm-1": 400, "symmetry": "E", "allowed_in": "Raman and infrared", "gruneisen_parameter": 0.34, "slope_cm-1_per_GPa": 1.4, "kinetic_energy_and_motion": "O 64%, Al 35%; bends AlO₄ groups"}, {"frequency_cm-1": 418, "symmetry": "A1", "allowed_in": "Raman", "gruneisen_parameter": 0.81, "slope_cm-1_per_GPa": 3.4, "kinetic_energy_and_motion": "O 99%; bends AlO₄ groups"}, {"frequency_cm-1": 419, "symmetry": "E", "allowed_in": "Raman and infrared", "gruneisen_parameter": 0.53, "slope_cm-1_per_GPa": 2.2, "kinetic_energy_and_motion": "O 75%, Al 21%; bends AlO₄ groups"}, {"frequency_cm-1": 424, "symmetry": "E", "allowed_in": "Raman and infrared", "gruneisen_parameter": 0.52, "slope_cm-1_per_GPa": 2.2, "kinetic_energy_and_motion": "O 72%, Al 24%; bends AlO₄ groups"}, {"frequency_cm-1": 426, "symmetry": "E", "allowed_in": "Raman and infrared", "gruneisen_parameter": 0.44, "slope_cm-1_per_GPa": 1.9, "kinetic_energy_and_motion": "O 61%, Al 34%; bends AlO₄ groups"}, {"frequency_cm-1": 427, "symmetry": "A1", "allowed_in": "Raman", "gruneisen_parameter": 0.87, "slope_cm-1_per_GPa": 3.8, "kinetic_energy_and_motion": "O 91%; bends AlO₄ groups"}, {"frequency_cm-1": 448, "symmetry": "A2", "allowed_in": "infrared", "gruneisen_parameter": 0.49, "slope_cm-1_per_GPa": 2.2, "kinetic_energy_and_motion": "O 64%, Al 32%; bends AlO₄ groups"}, {"frequency_cm-1": 454, "symmetry": "B2", "allowed_in": "Raman", "gruneisen_parameter": 0.45, "slope_cm-1_per_GPa": 2.1, "kinetic_energy_and_motion": "O 72%, Al 28%; bends AlO₄ groups"}, {"frequency_cm-1": 457, "symmetry": "A2", "allowed_in": "infrared", "gruneisen_parameter": 0.51, "slope_cm-1_per_GPa": 2.3, "kinetic_energy_and_motion": "O 86%; bends AlO₄ groups"}, {"frequency_cm-1": 491, "symmetry": "B2", "allowed_in": "Raman", "gruneisen_parameter": 0.53, "slope_cm-1_per_GPa": 2.6, "kinetic_energy_and_motion": "O 70%, Al 27%; bends AlO₄ groups"}, {"frequency_cm-1": 668, "symmetry": "E", "allowed_in": "Raman and infrared", "gruneisen_parameter": 0.93, "slope_cm-1_per_GPa": 6.2, "kinetic_energy_and_motion": "O 59%, Al 41%; stretches Al–O antisymmetrically"}, {"frequency_cm-1": 678, "symmetry": "A1", "allowed_in": "Raman", "gruneisen_parameter": 0.76, "slope_cm-1_per_GPa": 5.2, "kinetic_energy_and_motion": "O 100%; stretches Al–O symmetrically"}, {"frequency_cm-1": 679, "symmetry": "E", "allowed_in": "Raman and infrared", "gruneisen_parameter": 0.88, "slope_cm-1_per_GPa": 6.0, "kinetic_energy_and_motion": "O 55%, Al 45%; stretches Al–O antisymmetrically"}, {"frequency_cm-1": 680, "symmetry": "B1", "allowed_in": "Raman", "gruneisen_parameter": 0.75, "slope_cm-1_per_GPa": 5.2, "kinetic_energy_and_motion": "O 100%; stretches Al–O symmetrically"}, {"frequency_cm-1": 688, "symmetry": "A1", "allowed_in": "Raman", "gruneisen_parameter": 0.78, "slope_cm-1_per_GPa": 5.4, "kinetic_energy_and_motion": "O 99%; stretches Al–O symmetrically"}, {"frequency_cm-1": 692, "symmetry": "E", "allowed_in": "Raman and infrared", "gruneisen_parameter": 0.88, "slope_cm-1_per_GPa": 6.2, "kinetic_energy_and_motion": "O 63%, Al 36%; stretches Al–O antisymmetrically"}, {"frequency_cm-1": 700, "symmetry": "B1", "allowed_in": "Raman", "gruneisen_parameter": 0.77, "slope_cm-1_per_GPa": 5.5, "kinetic_energy_and_motion": "O 99%; stretches Al–O symmetrically"}, {"frequency_cm-1": 710, "symmetry": "E", "allowed_in": "Raman and infrared", "gruneisen_parameter": 0.83, "slope_cm-1_per_GPa": 6.0, "kinetic_energy_and_motion": "O 58%, Al 41%; stretches Al–O antisymmetrically"}, {"frequency_cm-1": 724, "symmetry": "B2", "allowed_in": "Raman", "gruneisen_parameter": 0.88, "slope_cm-1_per_GPa": 6.4, "kinetic_energy_and_motion": "O 54%, Al 46%; stretches Al–O antisymmetrically"}, {"frequency_cm-1": 731, "symmetry": "A2", "allowed_in": "infrared", "gruneisen_parameter": 0.86, "slope_cm-1_per_GPa": 6.4, "kinetic_energy_and_motion": "O 52%, Al 47%; stretches Al–O antisymmetrically"}, {"frequency_cm-1": 736, "symmetry": "B2", "allowed_in": "Raman", "gruneisen_parameter": 0.84, "slope_cm-1_per_GPa": 6.2, "kinetic_energy_and_motion": "O 56%, Al 43%; stretches Al–O antisymmetrically"}, {"frequency_cm-1": 803, "symmetry": "A2", "allowed_in": "infrared", "gruneisen_parameter": 0.77, "slope_cm-1_per_GPa": 6.2, "kinetic_energy_and_motion": "O 55%, Al 45%; stretches Al–O antisymmetrically"}], "bulk_modulus_GPa": 99, "percent_change_of_axes_for_1_percent_of_volume": {"a": 0.37, "c": 0.25}}, "structure": {"cell": {"a": 6.868, "c": 11.187}, "sites": [["Ba", "1a", 0, 0, 0], ["Ba", "1b", 0, 0, 0.5], ["Ba", "1c", 0.5, 0.5, 0], ["Sr", "1d", 0.5, 0.5, 0.5], ["Sr", "8p", 0.1694, 0.3322, 0.2512], ["Al", "2e", 0.5, 0, 0], ["Al", "2f", 0.5, 0, 0.5], ["O", "8p", 0.1396, 0.3616, 0.8963], ["O", "8p", 0.1429, 0.3633, 0.6024], ["F", "2g", 0, 0, 0.2515], ["F", "2h", 0.5, 0.5, 0.2567]], "relaxed_in": "r²SCAN", "starting_structure": "a calculated one from the Materials Project"}, "ground_state": {"method": "r²SCAN", "program": "dft", "energy_above_hull_meV_per_atom": 0, "magnetic_order": "none"}, "notes_on_the_results": {"notes": ["A separate calculation of its harmonic spectrum, by frozen waves, found no imaginary mode at its own wavevectors."]}, "run_times": {"this_property": ["r²SCAN relaxation in a fixed cell, 5 runs (36 atoms, 72 k-points): from 22 s (1 step) to 42 s (4 steps) on 16 vCPUs (AMD EPYC), summing to 2.8 min.", "r²SCAN DFPT Γ-point phonons with their ground state, 3 runs (36 atoms, 16 k-points): 62 s to 2.1 min each on 16 vCPUs (Intel Xeon), summing to 4.7 min.", "Together these used 2.0 vCPU-hours."]}}